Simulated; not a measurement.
{"formula": "Tl2Cu2NiF6", "space_group": "C2/m", "property": "relaxed structure and formation energy", "method": {"name": "r²SCAN+U (U = 2.4 eV on Ni)", "program": "our DFT code", "known_error": "On oxides and halides with a U in our tests, it missed measured formation enthalpies by 0.03 eV per atom and volumes by 1% on average. Its competing phases and elements may have used any of our builds. Put on one zero, their energies agreed within 0.13 meV per atom in nine of ten, but about one magnetic run in fifty ended in another state."}, "notes": ["A learned potential took the relaxation's first steps, and DFT finished it. No distortion of lower symmetry was looked for, except any that an order of spins or orbitals brings, so the crystal may be unstable against one.", "The values with spin–orbit coupling rest on a further run, with no atom moved and the spins started along c. All the others leave it out. In our tests on six compounds, our DFT code and VASP differed by 0.01 eV per atom on average in the coupling's effect on the formation energy.", "The hull is built from a list of measured and predicted phases of these elements, in the same method. Most of those were relaxed by a learned potential and then loosely by DFT, which in a few left the potential's cell as it was.", "The energies of the metals with a U, and of O₂, F₂ and Cl₂, each have a shift that is fitted to measured formation enthalpies.", "In our tests on fluorides of Cr and Co, the method favoured the metal's higher valence by about 0.2 eV per metal atom, which bears on the energy above the hull.", "A label such as F1 counts that element's sites, in the structure's order.", "The formation energy is relative to hcp Tl, fcc Cu, Ni's fitted energy and F₂'s fitted energy.", "Our list of phases has no other structure of this formula, so none was compared.", "Its gap is called direct or indirect in the zone of the magnetic cell, which is twice as large as the crystal's primitive cell and folds its bands.", "In our tests on five chlorides and bromides, the gap in r²SCAN with a U was up to 1.5 eV too narrow. We have tested no fluoride, whose gap may be several eV too narrow.", "With spin–orbit coupling a gap in r²SCAN+U is usually too narrow, so it needn't be nearer the real one than the gap without.", "r²SCAN+U can choose the wrong magnetic order, or give one to a crystal that really has none."], "structure": {"cell": {"a": 10.638, "b": 5.721, "c": 6.6, "beta": 125.24}, "sites": [["Tl", "4i", 0.2333, 0, 0.7794], ["Cu", "4i", 0.4025, 0, 0.5597], ["Ni", "2a", 0, 0, 0], ["F", "4i", 0.2318, 0, 0.2233], ["F", "8j", 0.0254, 0.2486, 0.8115]], "relaxed_in": "r²SCAN+U (U = 2.4 eV on Ni)", "before_relaxation": {"source": "a calculated one from the Alexandria database", "space_group": "C2/m", "cell": {"a": 10.922, "b": 5.811, "c": 6.633, "beta": 125.22}, "sites": [["Tl", "4i", 0.2321, 0, 0.7782], ["Cu", "4i", 0.4029, 0, 0.5632], ["Ni", "2a", 0, 0, 0], ["F", "4i", 0.2288, 0, 0.2292], ["F", "8j", 0.0262, 0.2463, 0.8104]]}}, "values": {"formation_energy_eV_per_atom": -1.743, "energy_above_hull_meV_per_atom": 120, "band_gap_eV": 1.73, "gap_is_direct": false, "least_direct_gap_eV": 1.78, "density_g_per_cm3": 7.17, "volume_Å3_per_atom": 14.91, "magnetic_order": "antiferromagnetic", "kind_of_order_is_decided_in_this_method": true, "net_moment_μB_per_formula_unit": 0.0, "formation_energy_with_spin_orbit_eV_per_atom": -1.711, "band_gap_with_spin_orbit_eV": 1.63, "dimensions_of_bonding": 3, "is_polar": false, "nearest_neighbours_Å": {"Cu–F": 1.89, "Ni–F": 2.01, "Tl–F": 2.74}, "neighbours": {"Tl": "7 F at 2.74 to 2.94 Å and 1 Cu at 2.89 Å [2 more F at 3.32 Å]", "Cu": "3 F (1 at 1.89 and 2 at 2.01 Å), 1 Cu at 2.61 Å and 1 Tl at 2.89 Å [CuF₃, flat, with angles of 91 and 134°]", "Ni": "6 F at 2.01 Å [NiF₆ octahedron, angles 85 to 95°]", "F1": "1 Cu at 1.89 Å, 1 Ni at 2.01 Å (Cu–F–Ni 143°) and 3 Tl (2 at 2.89 and 1 at 2.94 Å)", "F2": "1 Ni at 2.01 Å, 1 Cu at 2.01 Å (Ni–F–Cu 140°) and 2 Tl at 2.74 and 2.82 Å"}, "shortest_distances_of_other_pairs_Å": {"Tl–Ni": 3.53, "Cu–Ni": 3.7, "Tl–Tl": 3.95}, "lowest_mixture_of_other_formulas": [{"formula": "TlCuF3", "space_group": "I4/mcm", "share_of_atoms": 0.455, "formation_energy_eV_per_atom": -1.922, "structure_is_from": "our own calculations"}, {"formula": "TlNiF3", "space_group": "Pm-3m", "share_of_atoms": 0.455, "formation_energy_eV_per_atom": -2.176, "structure_is_from": "the Materials Project"}, {"formula": "Cu", "share_of_atoms": 0.091}], "energy_above_that_mixture_meV_per_atom": 120}, "notes_on_the_results": {"notes": ["Through its 7 F, Tl shares faces with 2 Tl and 1 Ni, edges with 1 Cu and 2 Ni, and corners with 2 Tl and 5 Cu. Through its 3 F, Cu shares an edge with 1 Tl, and corners with 5 Tl and 3 Ni. Through its 6 F, Ni shares faces with 2 Tl, edges with 4 Tl, and corners with 6 Cu.", "Occupations of the d shells' natural orbitals, out of 1 for each spin, with U = 2.4 eV on Ni: Ni, majority 1.00 × 3, 0.99 × 2 and minority 1.00 × 3, 0.11, 0.10."]}, "run_times": {"relaxation_and_ground_state": ["The learned potential PET-OMat, first guess at the structure, which DFT may not use (11 atoms): 8 s on 4 vCPUs (AMD EPYC).", "Our DFT code, r²SCAN+U single point, 8 runs: from 8 s (11 atoms, 60 k-points, light settings) to 28 s (22 atoms, 30 k-points, spin-polarised, light settings) on 4 vCPUs (Intel Xeon), summing to 2.5 min.", "Our DFT code, r²SCAN+U single point, 6 runs (spin-polarised): from 11 s (22 atoms, 36 k-points, light settings) to 45 s (22 atoms, 144 k-points) on 16 vCPUs (Intel Xeon), summing to 2.4 min.", "Our DFT code, r²SCAN+U relaxation (11 atoms, 60 k-points, spin-polarised, 7 steps): 18 s on 16 vCPUs (Intel Xeon).", "Our DFT code, r²SCAN+U single point with band energies, 4 runs (22 atoms, spin-polarised): from 16 s (24 k-points, bands at 13 k-points) to 2.1 min (144 k-points, bands at 133 k-points) on 16 vCPUs (Intel Xeon), summing to 4.3 min.", "Our DFT code, r²SCAN+U+SOC single point with band energies, 2 runs (22 atoms, 24 k-points): 70 s (bands at 13 k-points) and 90 s (with a search for the band edges over many further k-points) on 16 vCPUs (Intel Xeon).", "Together these used 2.8 vCPU-hours."]}}